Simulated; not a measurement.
{"formula": "ScZrPd2", "space_group": "Cmcm", "property": "Bader charges", "method": {"name": "r²SCAN, with Bader's analysis of the density", "program": "our DFT code", "known_error": "In our tests on over 100 crystals, our DFT code's and VASP's mean charges of an element differed by 0.01 e in the median, and by about 0.3 e at most, in perchlorates, where our DFT code's match a calculation with all the electrons."}, "notes": ["Sites are numbered by element in the order of the structure's list, and are given only where an element's atoms differ by 0.05 e or more.", "A Bader charge is not an oxidation state: in a salt it's usually smaller, and in an alloy it also counts how the atoms share the space.", "Our own script averages the atoms' charges, and gives any maximum of the density on a bond between two like atoms of a non-metal or metalloid to those atoms.", "Electrons between the atoms, as in an electride, count as an atom's unless the density has a maximum there."], "values": {"mean_charges_e": {"Sc": 1.59, "Zr": 1.6, "Pd": -1.6}, "charges_of_unlike_sites_e": {"Pd1": -1.53, "Pd2": -1.67}, "mean_basin_volumes_Å3": {"Sc": 10.7, "Zr": 14.9, "Pd": 24.1}}, "structure": {"cell": {"a": 3.347, "b": 19.476, "c": 4.527}, "sites": [["Sc", "4c", 0, 0.0572, 0.25], ["Zr", "4c", 0, 0.8076, 0.25], ["Pd", "4c", 0, 0.4335, 0.25], ["Pd", "4c", 0, 0.6689, 0.25]], "relaxed_in": "r²SCAN", "starting_structure": "a calculated one from the Alexandria database"}, "ground_state": {"method": "r²SCAN", "program": "our DFT code", "energy_above_hull_meV_per_atom": 25, "magnetic_order": "none"}, "run_times": {"this_property": ["Our DFT code, r²SCAN single point with Bader charges (8 atoms, 640 k-points): 30 s on 4 vCPUs (AMD EPYC)."]}}